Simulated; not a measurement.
{"formula": "Na2PbUCl8", "space_group": "P2/m", "property": "relaxed structure and formation energy", "method": {"name": "r²SCAN+U (U = 1 eV on uranium)", "program": "dft", "known_error": "On oxides and halides of Ce and uranium in our tests, it missed measured formation enthalpies by 0.04 eV per atom on average."}, "notes": ["A learned potential took the relaxation's first steps, and DFT finished it. No distortion of lower symmetry was looked for, except any that an order of spins or orbitals brings, so the crystal may be unstable against one.", "The values with spin–orbit coupling rest on a further run, with no atom moved and the spins started along c. All the others leave it out. Without spin–orbit coupling, the formation energy of a compound of Pb or Bi is probably too low.", "The hull is built from a list of measured and predicted phases of these elements, in the same method. Most of those were relaxed by a learned potential and then loosely by DFT, which in a few left the potential's cell as it was.", "The energies of the metals with a U, and of O₂, F₂ and Cl₂, each have a shift that is fitted to measured formation enthalpies.", "A label such as Cl1 counts that element's sites, in the structure's order.", "The formation energy is relative to bcc Na, fcc Pb, uranium's fitted energy and Cl₂'s fitted energy.", "Our list of phases has no other structure of this formula, so none was compared.", "The moments on uranium are the spins alone, without the orbital moment, which opposes the spin and is usually as large or larger. The real moments on uranium, and their order, may be quite different, or they may vanish.", "Uranium has no stable isotope, so this crystal is radioactive.", "The formation energy isn't corrected for spin–orbit coupling.", "In our tests on UO₂, CeO₂ and CeF₃, the gap in r²SCAN+U was about 1 to 3 eV too narrow (against the measured gaps in Chen and Kaltsoyannis, J. Phys. Chem. C 126, 11426, 2022; Lukens et al., Chemical Science, 2023; and Itoh et al., Journal of Luminescence, 2009).", "r²SCAN+U can choose the wrong magnetic order, or give one to a crystal that really has none."], "caution": "Some of these results are doubtful; see the notes after them.", "structure": {"cell": {"a": 6.359, "b": 8.573, "c": 6.58, "beta": 92.25}, "sites": [["Na", "2i", 0, 0.2416, 0], ["Pb", "1g", 0.5, 0, 0.5], ["U", "1h", 0.5, 0.5, 0.5], ["Cl", "2m", 0.2227, 0, 0.1646], ["Cl", "2n", 0.2349, 0.5, 0.1795], ["Cl", "4o", 0.2766, 0.2759, 0.6623]], "relaxed_in": "r²SCAN+U (U = 1 eV on uranium)", "before_relaxation": {"source": "a calculated one from the Alexandria database", "space_group": "P2/m", "cell": {"a": 6.512, "b": 8.659, "c": 6.677, "beta": 92.73}, "sites": [["Na", "2i", 0, 0.2385, 0], ["Pb", "1g", 0.5, 0, 0.5], ["U", "1h", 0.5, 0.5, 0.5], ["Cl", "2m", 0.2114, 0, 0.1778], ["Cl", "2n", 0.2289, 0.5, 0.1965], ["Cl", "4o", 0.2928, 0.2769, 0.6716]]}}, "values": {"formation_energy_eV_per_atom": -1.883, "energy_above_hull_meV_per_atom": 39, "band_gap_eV": 1.38, "gap_is_direct": true, "least_direct_gap_eV": 1.38, "density_g_per_cm3": 3.59, "volume_Å3_per_atom": 29.87, "magnetic_order": "ferromagnetic", "kind_of_order_is_decided_in_this_method": false, "net_moment_μB_per_formula_unit": 2.0, "band_gap_with_spin_orbit_eV": 1.42, "dimensions_of_bonding": 3, "is_polar": false, "nearest_neighbours_Å": {"U–Cl": 2.64, "Na–Cl": 2.71, "Pb–Cl": 2.77}, "neighbours": {"Na": "6 Cl (2 at 2.71 and 4 at 2.90 Å) [NaCl₆ octahedron, angles 80 to 100°]", "Pb": "6 Cl (2 at 2.77 and 4 at 2.98 Å) [PbCl₆ octahedron, angles 75 to 105°]", "U": "6 Cl (4 at 2.64 and 2 at 2.65 Å) [UCl₆ octahedron, angles 87 to 93°]", "Cl1": "2 Na at 2.71 Å and 1 Pb at 2.77 Å", "Cl2": "1 U at 2.65 Å and 2 Na at 2.90 Å", "Cl3": "1 U at 2.64 Å, 1 Na at 2.90 Å and 1 Pb at 2.98 Å"}, "lowest_mixture_of_other_formulas": [{"formula": "Na2UCl6", "space_group": "P-31m", "share_of_atoms": 0.75, "formation_energy_eV_per_atom": -2.101, "structure_is_by_analogy": true}, {"formula": "PbCl2", "space_group": "Pnma", "share_of_atoms": 0.25, "formation_energy_eV_per_atom": -1.383, "structure_is_from": "the Materials Project"}], "energy_above_that_mixture_meV_per_atom": 39}, "notes_on_the_results": {"notes": ["The lowest orders that were compared lie within 1 meV per magnetic atom of each other, so in this method the crystal would order only below about 10 K, if at all, unless other pairs of spins couple more strongly.", "Through its 6 Cl, Na shares edges with 2 Na, and corners with 4 Pb and 4 U. Through its 6 Cl, Pb shares edges with 2 U, and corners with 8 Na. Through its 6 Cl, U shares edges with 2 Pb, and corners with 8 Na.", "The magnetic order is undecided, since the lowest states are too close to rank with confidence.", "Occupations of the f shells' natural orbitals, out of 1 for each spin, with U = 1 eV on uranium: U, majority 1.00 × 2, 0.13, 0.12, 0.09, 0.06, 0.00 and minority 0.10, 0.09 × 2, 0.04, 0.03 × 2, 0.00. These 5f orbitals are found without spin–orbit coupling, which would mix them, so the real states are combinations of them.", "The electrons with a U may settle in several states, and this is the lowest that a search found in this cell.", "The band gap is direct, at the zone-boundary point k = (0, 0.5, 0.5). Both edges of the gap belong to the majority spin. The valence bands are as high at the zone-boundary point k = (0.5, 0.5, 0), to within 0.01 eV. The conduction bands are as low at Γ, to within 0.01 eV. Here k is in the reciprocal axes of the conventional cell."]}, "run_times": {"relaxation_and_ground_state": ["The learned potential PET-OMat, first guess at the structure, which DFT may not use (12 atoms): 7 s on 4 vCPUs (Intel Xeon).", "r²SCAN+U single point, 16 runs: from 15 s (12 atoms, 3×3×3 k-mesh, light settings) to 2.0 min (12 atoms, 36 k-points, spin-polarised) on 4 vCPUs (Intel Xeon), summing to 12 min.", "r²SCAN+U single point, 2 runs (spin-polarised): 24 s (12 atoms, 108 k-points) and 94 s (24 atoms, 54 k-points) on 16 vCPUs.", "r²SCAN+U search for the lowest filling of the orbitals, 2 runs (12 atoms, 8 k-points, spin-polarised, light settings): 45 s to 1.7 min each on 4 vCPUs (Intel Xeon).", "r²SCAN+U relaxation (12 atoms, 36 k-points, spin-polarised, 12 steps): 3.1 min on 16 vCPUs (Intel Xeon).", "r²SCAN+U single point with band energies, 5 runs (12 atoms, spin-polarised): from 19 s (3×3×3 k-mesh, bands at 17 k-points) to 69 s (108 k-points, bands at 54 k-points) on 16 vCPUs (Intel Xeon), summing to 3.6 min.", "r²SCAN+U+SOC single point with band energies (12 atoms, 3×3×3 k-mesh, bands at 17 k-points): 59 s on 16 vCPUs (AMD EPYC).", "Together these used 3.5 vCPU-hours."]}}